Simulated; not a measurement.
{"material": "amorphous SiO₂/largely crystalline HfO₂ with an oxide layer of 50% Al and 50% Be, at 3.6×10¹⁴ cations/cm²", "family": "thinner and thicker dipole layers between amorphous silica and largely crystalline hafnia", "design": {"dopant": "Be", "codopant": "Al", "share": 50, "cations": 4}, "added_cations_1e14_per_cm2": {"Al": 1.81, "Be": 1.81}, "method": "Learned potentials made this structure. NEP89 quenched the two films, and PET-MAD relaxed them, and then, with every mass set to 25 u, melted the middle of the stack at 5000 K, held it at 3200 K for 4.5 ps, cooled it to 1400 K in 9 ps and then to 100 K, and relaxed it. r²SCAN at 500 eV (PAW, Γ point, dipole correction) then relaxed it for up to 12 steps, towards 0.12 eV/Å. Atoms tagged 0 stayed where the potentials put them, and those tagged 2 moved as one body. The undoped stacks' and crystalline oxides' values were calculated beforehand in the DFT code, with the same PAW files. A threshold shift is the vacuum step of a blank, which is the same stack with a layer of HfO₂, less this stack's. The blank's layer has as many cations as this one. What HSE06 adds to the blank is taken from a blank with eight. No cell was tested for whether bonds still join the silica to the hafnia.", "check_against_measurements": "At this dose the method failed its check. With La, Al and Y, mean shifts from the blank were 0.165 V off, where predicting no shift gives 0.166, though the three came out in the measured order. From the stack with no layer, which wasn't the check's zero, they were 0.05 V off. The measured values were interpolated or scaled from other doses, and the other elements and quantities are unchecked at this one. Measured with Al alone, in other stacks: +40 mV for each 10¹⁴/cm² (Suarez-Segovia et al., IEEE Electron Device Letters), and +0.12 V for 0.56 nm of its oxide (Zheng et al., IEEE Transactions on Electron Devices, 2022). No measured shift was compared for Be.", "limits": "There is no silicon channel, gate metal or fixed charge, and the layer was put at the interface by hand. The potentials have no explicit long-range electrostatics. PET-MAD's energies favour large dipoles more than r²SCAN's do, so it probably exaggerates differences between layers. The slab's free faces can set its gap. The melt's height is fixed by an assumed volume for each oxide, which the added thickness mostly repeats.", "note": "This is one small glass. Its step scatters from glass to glass by 0.6 to 1.2 V, depending on the layer, so only the mean of many is a prediction. A state's shares are as the DFT code divides it among the atoms, and another division would give other shares.", "zero_of_the_shifts": "The blank only adds HfO₂ to HfO₂, which should shift nothing, yet its vacuum step lies 0.21 ± 0.05 V from that of the stack with no layer, for an unknown cause. So the zero of these shifts is unsure by about that much, and those from the blank were mostly more negative than the measured ones.", "threshold_shift_of_all_cells_V": {"mean": 0.135, "standard_error": 0.071, "cells": 126, "mean_from_the_stack_with_no_layer": 0.341}, "r2SCAN": {"vacuum_step_hafnia_less_silica_eV": -1.971, "slab_gap_eV": 4.184, "highest_filled_state_shares": {"O": 0.95, "Si": 0.02, "Hf": 0.02, "Be": 0.0, "Al": 0.01}, "lowest_empty_state_shares": {"O": 0.4, "Si": 0.0, "Hf": 0.6, "Be": 0.0, "Al": 0.0}, "threshold_shift_V": 1.164, "largest_force_left_eV_per_angstrom": 0.098, "dopants": {"Al": {"effective_coordination_number": 3.87, "oxygen_bond_angstrom": 1.749, "share_of_its_oxygens_on_Si": 0.14, "share_of_its_oxygens_on_Hf": 0.86}, "Be": {"effective_coordination_number": 3.36, "oxygen_bond_angstrom": 1.591, "share_of_its_oxygens_on_Si": 0.43, "share_of_its_oxygens_on_Hf": 0.71}}, "Si_O_Si_bridges": 45, "oxygens_on_one_Si": 6, "O_O_bonds": 0}, "HSE06_on_that_structure": {"vacuum_step_hafnia_less_silica_eV": -2.133, "slab_gap_eV": 5.228}, "structure_from_the_learned_potentials": {"cell_angstrom": [10.5, 10.5, 27.0], "elements": "O Si Si O O Si Si O O Si O O Si O O O O O Si O O O O O O O O O Si O O Si O O O Si Si O O O Si O O O Si O O Si O O Si Si Si O Si O O O O Si O O Si Si Si O Si Si O O O O Hf Hf O Hf Hf O O O Hf Hf O O O O O O O O O O Hf O O O Hf Hf Hf O O O O O O Hf O Hf O O O O O O O O O Hf Hf Hf O O O Hf O O O Hf O O Hf Hf Hf O O Hf O O Hf O O Hf O Hf O Be O O Al O Al Be O", "tags": "100010111110100100110000101010101110111100001000010111000110101000100110121112112212122212122221121221112221121211222221211111121211212222111122111111111", "positions_angstrom": [[0.452, 8.516, 10.133], [2.773, 7.508, 5.936], [5.548, 6.995, 6.74], [3.584, 1.217, 7.681], [2.545, 1.278, 10.084], [3.217, 6.475, 8.446], [0.005, 5.066, 10.501], [1.558, 2.25, 12.294], [4.503, 10.165, 9.946], [4.812, 9.936, 11.548], [8.302, 2.508, 8.997], [2.497, 7.604, 7.535], [2.255, 0.997, 11.655], [8.548, 8.969, 5.778], [0.393, 4.509, 6.514], [9.411, 5.052, 14.189], [6.854, 7.806, 7.252], [10.115, 5.268, 8.877], [3.93, 1.066, 9.263], [4.504, 8.479, 12.134], [9.142, 8.653, 8.348], [6.147, 5.694, 5.978], [2.276, 0.732, 5.548], [8.913, 0.657, 7.315], [1.596, 4.747, 10.668], [10.33, 0.14, 5.171], [1.268, 10.222, 11.939], [8.212, 4.478, 7.222], [10.486, 9.846, 11.043], [4.796, 1.503, 5.398], [9.453, 3.892, 10.927], [2.027, 4.667, 6.468], [2.962, 6.797, 9.98], [10.316, 0.238, 9.668], [5.039, 2.178, 9.669], [0.05, 9.358, 8.769], [5.402, 3.748, 9.472], [3.802, 0.592, 12.298], [6.35, 10.284, 11.918], [2.786, 7.99, 14.048], [6.69, 4.342, 6.679], [7.545, 0.778, 5.054], [4.416, 7.71, 5.784], [2.776, 3.269, 6.058], [7.712, 0.291, 11.207], [5.593, 3.934, 7.821], [2.401, 5.958, 5.5], [9.656, 5.201, 7.33], [9.346, 6.672, 6.719], [7.904, 1.881, 11.522], [8.824, 0.057, 5.783], [3.052, 5.468, 10.924], [0.122, 5.768, 13.338], [9.014, 9.933, 11.749], [1.202, 10.078, 5.876], [2.55, 5.073, 7.956], [4.798, 6.534, 8.1], [10.258, 6.134, 11.776], [4.209, 4.562, 10.201], [6.364, 1.635, 5.812], [6.774, 4.046, 10.317], [6.475, 1.238, 7.394], [8.113, 3.121, 10.483], [3.366, 1.736, 6.165], [7.773, 1.135, 8.377], [0.888, 9.844, 7.466], [3.99, 7.349, 13.232], [8.456, 7.984, 7.044], [6.737, 3.186, 5.566], [1.329, 4.738, 13.414], [7.472, 0.122, 9.602], [1.851, 8.677, 5.282], [4.64, 3.418, 17.838], [4.562, 2.172, 21.52], [7.96, 10.407, 16.292], [7.998, 3.632, 17.741], [0.874, 8.44, 17.767], [2.81, 1.024, 21.944], [0.028, 1.743, 14.679], [6.62, 7.695, 17.027], [2.808, 10.09, 20.416], [6.314, 10.088, 20.414], [0.84, 4.096, 16.03], [4.561, 3.425, 19.938], [3.54, 6.02, 12.355], [6.313, 8.716, 21.885], [9.811, 8.715, 21.896], [8.072, 8.677, 19.933], [1.267, 1.426, 17.087], [2.809, 6.277, 21.945], [6.255, 9.911, 18.299], [4.561, 0.701, 20.129], [9.809, 4.835, 20.421], [8.061, 5.953, 20.125], [6.312, 1.024, 21.943], [2.719, 1.039, 14.616], [8.071, 8.924, 17.732], [4.561, 7.423, 21.516], [1.612, 2.91, 14.143], [1.053, 8.677, 19.933], [8.063, 3.427, 19.936], [9.867, 9.906, 18.222], [4.608, 9.735, 16.211], [4.09, 1.594, 17.171], [1.06, 0.704, 20.127], [2.808, 4.836, 20.423], [4.56, 5.95, 20.13], [0.97, 3.293, 17.837], [6.264, 4.703, 18.329], [6.312, 3.465, 21.891], [9.581, 2.283, 17.956], [8.063, 0.704, 20.124], [1.273, 9.213, 15.926], [4.297, 6.734, 17.055], [1.06, 3.426, 19.94], [2.807, 8.716, 21.884], [6.311, 6.275, 21.943], [8.063, 2.171, 21.518], [6.311, 4.837, 20.42], [5.816, 6.108, 15.948], [4.562, 8.676, 19.933], [4.899, 4.23, 16.009], [2.783, 9.433, 18.176], [5.998, 0.76, 16.458], [9.456, 7.597, 17.141], [6.468, 2.237, 17.725], [9.862, 4.769, 18.188], [8.062, 7.423, 21.516], [1.288, 6.654, 17.168], [9.807, 3.463, 21.894], [9.674, 1.164, 16.299], [2.724, 0.222, 16.364], [1.058, 7.424, 21.517], [2.796, 4.153, 18.285], [9.808, 6.271, 21.945], [9.811, 10.085, 20.418], [9.811, 1.02, 21.945], [1.058, 5.952, 20.129], [4.712, 8.471, 17.781], [6.586, 4.299, 14.02], [0.341, 6.994, 14.459], [10.2, 5.851, 16.295], [2.811, 3.466, 21.896], [1.06, 2.17, 21.522], [5.183, 6.895, 14.264], [1.495, 8.069, 14.764], [3.703, 3.067, 13.696], [8.278, 2.68, 15.817], [8.089, 4.117, 14.788], [5.475, 1.584, 14.684], [5.212, 3.379, 14.468], [4.008, 1.467, 13.829], [7.944, 5.193, 16.276]]}, "structure_after_r2SCAN": {"cell_angstrom": [10.5, 10.5, 27.0], "elements": "O Si Si O O Si Si O O Si O O Si O O O O O Si O O O O O O O O O Si O O Si O O O Si Si O O O Si O O O Si O O Si O O Si Si Si O Si O O O O Si O O Si Si Si O Si Si O O O O Hf Hf O Hf Hf O O O Hf Hf O O O O O O O O O O Hf O O O Hf Hf Hf O O O O O O Hf O Hf O O O O O O O O O Hf Hf Hf O O O Hf O O O Hf O O Hf Hf Hf O O Hf O O Hf O O Hf O Hf O Be O O Al O Al Be O", "tags": "100010111110100100110000101010101110111100001000010111000110101000100110121112112212122212122221121221112221121211222221211111121211212222111122111111111", "positions_angstrom": [[0.441, 8.507, 10.124], [2.773, 7.508, 5.936], [5.548, 6.995, 6.74], [3.584, 1.217, 7.681], [2.46, 1.18, 9.994], [3.217, 6.475, 8.446], [-0.035, 5.045, 10.464], [1.328, 2.23, 12.072], [4.482, 10.148, 9.894], [4.723, 9.943, 11.501], [8.308, 2.498, 9.004], [2.497, 7.604, 7.535], [2.119, 0.964, 11.559], [8.548, 8.969, 5.778], [0.393, 4.509, 6.514], [9.107, 5.152, 13.976], [6.854, 7.806, 7.252], [10.115, 5.268, 8.877], [3.892, 1.05, 9.248], [4.366, 8.495, 12.067], [9.142, 8.653, 8.348], [6.147, 5.694, 5.978], [2.276, 0.732, 5.548], [8.913, 0.657, 7.315], [1.552, 4.733, 10.64], [10.33, 0.14, 5.171], [1.176, 10.186, 11.941], [8.212, 4.478, 7.222], [10.407, 9.804, 11.034], [4.796, 1.503, 5.398], [9.419, 3.876, 10.934], [2.027, 4.667, 6.468], [2.933, 6.789, 9.974], [10.265, 0.224, 9.676], [4.969, 2.178, 9.688], [0.05, 9.358, 8.769], [5.37, 3.736, 9.466], [3.682, 0.604, 12.204], [6.262, 10.276, 11.9], [2.571, 7.998, 13.918], [6.69, 4.342, 6.679], [7.545, 0.778, 5.054], [4.416, 7.71, 5.784], [2.776, 3.269, 6.058], [7.639, 0.269, 11.196], [5.593, 3.934, 7.821], [2.401, 5.958, 5.5], [9.656, 5.201, 7.33], [9.346, 6.672, 6.719], [7.864, 1.854, 11.521], [8.824, 0.057, 5.783], [2.999, 5.448, 10.898], [-0.121, 5.82, 13.178], [8.927, 9.878, 11.731], [1.202, 10.078, 5.876], [2.55, 5.073, 7.956], [4.798, 6.534, 8.1], [10.124, 6.203, 11.61], [4.188, 4.568, 10.193], [6.364, 1.635, 5.812], [6.746, 4.014, 10.311], [6.475, 1.238, 7.394], [8.087, 3.1, 10.486], [3.366, 1.736, 6.165], [7.773, 1.135, 8.377], [0.888, 9.844, 7.466], [3.818, 7.38, 13.156], [8.456, 7.984, 7.044], [6.737, 3.186, 5.566], [1.047, 4.753, 13.259], [7.434, 0.119, 9.59], [1.851, 8.677, 5.282], [4.29, 3.438, 17.585], [4.211, 2.193, 21.265], [7.626, 10.445, 16.045], [7.67, 3.643, 17.489], [0.531, 8.479, 17.523], [2.46, 1.045, 21.689], [-0.272, 1.734, 14.405], [6.292, 7.71, 16.898], [2.458, 10.111, 20.162], [5.963, 10.109, 20.16], [0.464, 4.114, 15.798], [4.21, 3.446, 19.683], [3.429, 6.0, 12.345], [5.963, 8.736, 21.63], [9.461, 8.735, 21.641], [7.722, 8.698, 19.679], [0.931, 1.464, 16.826], [2.458, 6.297, 21.69], [5.919, 9.968, 18.05], [4.211, 0.722, 19.874], [9.458, 4.856, 20.166], [7.71, 5.974, 19.87], [5.962, 1.044, 21.688], [2.446, 1.073, 14.397], [7.74, 8.977, 17.49], [4.21, 7.444, 21.262], [1.322, 2.906, 13.91], [0.702, 8.698, 19.679], [7.713, 3.448, 19.682], [9.529, 9.945, 17.986], [4.282, 9.766, 15.967], [3.758, 1.618, 16.941], [0.71, 0.725, 19.873], [2.457, 4.857, 20.168], [4.209, 5.971, 19.876], [0.622, 3.313, 17.59], [5.92, 4.747, 18.057], [5.962, 3.486, 21.636], [9.239, 2.297, 17.699], [7.712, 0.725, 19.87], [0.968, 9.241, 15.69], [3.961, 6.756, 16.891], [0.709, 3.447, 19.686], [2.456, 8.737, 21.63], [5.96, 6.296, 21.689], [7.712, 2.192, 21.264], [5.96, 4.858, 20.165], [5.53, 6.111, 15.859], [4.211, 8.696, 19.679], [4.573, 4.251, 15.765], [2.44, 9.482, 17.943], [5.674, 0.786, 16.217], [9.12, 7.656, 16.871], [6.135, 2.274, 17.472], [9.514, 4.797, 17.954], [7.712, 7.444, 21.261], [0.945, 6.682, 16.979], [9.456, 3.484, 21.64], [9.339, 1.201, 16.016], [2.399, 0.255, 16.133], [0.707, 7.445, 21.263], [2.449, 4.169, 18.031], [9.457, 6.292, 21.691], [9.461, 10.106, 20.164], [9.46, 1.041, 21.691], [0.708, 5.972, 19.875], [4.374, 8.511, 17.548], [6.302, 4.324, 13.741], [0.103, 7.037, 14.281], [9.866, 5.894, 16.079], [2.46, 3.486, 21.641], [0.709, 2.191, 21.268], [5.01, 6.978, 14.194], [1.248, 8.096, 14.575], [3.415, 3.095, 13.466], [7.976, 2.731, 15.552], [7.786, 4.179, 14.534], [5.188, 1.652, 14.471], [4.919, 3.45, 14.212], [3.758, 1.513, 13.65], [7.622, 5.219, 16.045]]}, "run_times": ["melt and quench of 2 cells with the learned potential PET-MAD, 64 runs (153 atoms): 2,022 to 5,559 s each on 4 vCPUs (AMD EPYC, Intel Xeon).", "r²SCAN relaxation, 128 runs (153 atoms): 87 to 717 s each on 16 vCPUs (AMD EPYC, Intel Xeon).", "HSE06 single point, 4 runs (153 atoms): 352 to 826 s each on 16 vCPUs (AMD EPYC, Intel Xeon)."]}